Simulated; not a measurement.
{"formula": "Ga1.917Co0.083O3", "space_group": "C2/m", "property": "random alloy", "of": {"alloy": "(Ga1-xCox)2O3", "x": 0.042}, "method": {"name": "r²SCAN on a special quasirandom cell of 60 atoms, at 0 K and without the entropy of mixing; the gap is HSE06's without spin–orbit coupling, from that cell's highest filled level to its lowest empty one", "program": "The DFT code, and icet 4.0 for the arrangement", "known_error": "In our tests on eight compounds of Cr, Fe, Co or Ni without moments, HSE06's gap was always wider than the measured one, by 0.5 to 2.3 eV, about as much as it lay above plain r²SCAN's."}, "notes": ["The gap is that of one small arrangement, whose outermost levels may lie on a few atoms, so it can differ in a larger cell.", "In our tests two codes' mixing energies differed by up to 1.3 meV per atom, which here would be 0.08 eV in the interaction parameter.", "r²SCAN can choose the wrong magnetic order for an end member, or give one to a crystal that really has none.", "The cell holds a single Co atom, so it shows an isolated impurity and no clusters.", "The distances are means over each shared site's 4 or 6 nearest atoms.", "Co could take 2 kinds of site, and which it prefers wasn't sought."], "structure": {"cell": {"a": 12.228, "b": 3.033, "c": 5.8, "beta": 103.79}, "sites": [[{"Ga": 0.958, "Co": 0.042}, "4i", 0.0907, 0, 0.2958], [{"Ga": 0.958, "Co": 0.042}, "4i", 0.3411, 0, 0.1841], ["O", "4i", 0.1649, 0, 0.6104], ["O", "4i", 0.1733, 0, 0.0631], ["O", "4i", 0.4964, 0, 0.7558]], "relaxed_in": "r²SCAN", "starting_structure": "one between the relaxed Ga2O3 and Co2O3, both begun in the structure of Ga2O3, which is a measured one from the Crystallography Open Database"}, "values": {"band_gap_eV": 4.17, "mixing_energy_meV_per_atom": 2.0, "interaction_parameter_eV_per_shared_site": 0.123, "formation_energy_eV_per_atom": -2.049, "net_spin_moment_μB_per_atom": 0.0, "density_g_per_cm3": 5.93, "volume_Å3_per_atom": 10.44, "volume_above_vegards_law_percent": -0.2, "mean_nearest_neighbour_distances_Å": {"Ga–O": 1.93, "Co–O": 1.94}}, "ground_state": {"method": "r²SCAN", "program": "dft", "energy_above_hull_meV_per_atom": 6}, "notes_on_the_results": {"notes": ["Among measured and predicted phases the hull is of Ga2O3 (C2/m) and Co2O3 (R-3c), and lies 4 meV per atom below the end members in this structure, from which the mixing energy is taken.", "The cell's spins were started in the antiferromagnetic order that was found for Co2O3. No other start was tried, so a lower state may exist, and a real alloy's spins may be disordered. The mixing energy is taken from each end member's own lowest state, which for Ga2O3 has no moments.", "The cell ended with next to no moment.", "The structure is the supercell's average, in Ga2O3's symmetry, and the atoms lie up to 0.08 Å from its sites. A learned potential took the relaxation's first steps, and DFT finished it.", "The formation energy is relative to α-Ga, ferromagnetic fcc Co (lower in r²SCAN than its usual form) and O₂ molecules."]}, "run_times": {"this_property": ["r²SCAN single point, 2 runs (10 atoms): 12 s (405 k-points) and 21 s (96 k-points, spin-polarised) on 4 vCPUs (Intel Xeon).", "r²SCAN relaxation (10 atoms, 96 k-points, 6 steps): 25 s on 4 vCPUs (Intel Xeon).", "r²SCAN single point with band energies, 3 runs (10 atoms, 96 k-points): from 13 s (bands at 34 k-points) to 35 s (bands at 179 k-points) on 4 vCPUs (Intel Xeon), summing to 63 s.", "The learned potential PET-OMat, first guess at the structure, which DFT may not use (10 atoms): 10 s on 4 vCPUs (AMD EPYC).", "r²SCAN single point, 14 runs (10 atoms): from 6 s (200 k-points, light settings) to 32 s (200 k-points, spin-polarised, light settings) on 4 vCPUs (Intel Xeon), summing to 4.3 min.", "r²SCAN single point, 25 runs (spin-polarised): from 6 s (20 atoms, 100 k-points, light settings) to 5.2 min (60 atoms, 72 k-points) on 16 vCPUs, summing to 10 min.", "r²SCAN relaxation, 6 runs (spin-polarised): from 17 s (20 atoms, 96 k-points, 7 steps) to 7.6 min (60 atoms, 36 k-points, 7 steps) on 16 vCPUs, summing to 15 min.", "r²SCAN single point with band energies, 5 runs: from 18 s (20 atoms, 240 k-points, bands at 15 k-points, spin-polarised) to 87 s (20 atoms, 240 k-points, bands at 365 k-points, spin-polarised) on 16 vCPUs, summing to 4.8 min.", "The learned potential PET-OMat, relaxations of the shaken end members, with the choice of their supercell (60 atoms): 40 s on 4 vCPUs (Intel Xeon).", "icet and the learned potential PET-OMat, search for a special quasirandom structure, and its relaxation to start DFT from (60 atoms): 36 s on 4 vCPUs (Intel Xeon).", "HSE06 single point with band energies (60 atoms, 12 k-points, bands at 3 k-points): 68 s on 32 vCPUs (Intel Xeon).", "Together these used 9.0 vCPU-hours.", "Its runs, timed or not, include those on its pure end members."]}}